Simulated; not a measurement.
{"formula": "Cu2SiSeS2", "space_group": "Imm2", "property": "point defect", "of": {"defect": "Se vacancy"}, "method": {"name": "DD-RSH-CAM supercell at one k-point, with the atoms held where r²SCAN left them after a search in PBEsol, and corrected for its size", "program": "VASP 6.6.1, with our DFT code for the band gap and the permittivities, and pydefect 0.10.1 for the correction", "known_error": "Seven anion vacancies' levels were 0.2 eV from measured ones on average."}, "notes": ["Charges from +2 to −2 were calculated, in a supercell of 54 atoms whose images lie 11.1 Å apart. There, at one mean-value k-point, away from Γ, VASP relaxed 13 defect structures with PBEsol, and then, with r²SCAN, the best at each charge that the defect held. A relaxation stops, often at its first step in the second functional, once it is predicted to gain under 4 meV more in the first or 8 meV in the second, and that gain is counted. One that runs out of steps may have up to 50 meV left. The size correction (after Kumagai and Oba) uses a static permittivity of 9.8 to 12.5 by axis.", "The remaining notes are on the crystal's structure and ground state.", "r²SCAN puts Cu's and Ag's filled d levels too high, so such a compound's gap is typically 0.6 to 1.1 eV too narrow, and can close."], "caution": "Some of these results are doubtful; see the notes after them.", "values": {"stable_charges": null, "transition_levels": null}, "structure": {"cell": {"a": 3.745, "b": 11.056, "c": 5.371}, "sites": [["Cu", "4d", 0, 0.3252, 0], ["Si", "2a", 0, 0, 0.0602], ["Se", "2b", 0, 0.5, 0.2856], ["S", "4d", 0, 0.1631, 0.2632]], "relaxed_in": "r²SCAN", "starting_structure": "a calculated one, made by putting other elements into a structure from the Materials Project or the Crystallography Open Database and relaxing it with the learned potential PET-OMat"}, "ground_state": {"method": "r²SCAN", "program": "our DFT code", "energy_above_hull_meV_per_atom": 5, "magnetic_order": "none"}, "notes_on_the_results": {"notes": ["VASP then ran DD-RSH-CAM on three of the defect's structures and on the perfect cell, with the atoms held. Those are the states that were stable in r²SCAN or might become so, and the hybrid hasn't tested any other charge. The valence-band top is the perfect cell's highest level, moved by r²SCAN's step from its k-point to the true top, and the gap of 1.7 eV is DD-RSH-CAM's by our DFT code. DD-RSH-CAM's share of exact exchange falls from 100% at short range to 12% at long range, which is the inverse of the crystal's electronic permittivity, and is half way between at 0.4 Å. In our tests DD-RSH-CAM gives Cu₂O its measured gap, but makes those of CuCl, CuBr and CuI 0.5 to 0.8 eV too wide.", "Its levels in DD-RSH-CAM aren't settled, since at a charge of 0 a carrier has a wide orbital, which in so small a cell gains up to 0.2 eV too much by exchange with itself.", "Counting from the valence-band top, the study from r²SCAN's energies, in HSE06's gap of 1.3 eV, has (0/−1) not settled; (−1/−2) at 0.32 eV. That puts (−1/−2) 0.95 eV below HSE06's conduction-band bottom.", "These further numbers aren't settled. By DD-RSH-CAM's own states, at 0, −1 and −2, (0/−1) lies 0.36 eV above the valence-band top, and (−1/−2) lies 0.59 eV below the conduction-band bottom. The energy of so spread a hole depends on the cell. At its one k-point, the perfect crystal's highest filled level lies 0.27 eV below the valence-band top, and the hole gains up to 0.21 eV by exchange with itself.", "Another form of this crystal is 5 meV per atom lower, so this one may be unstable to a distortion that this supercell can't hold."]}, "run_times": {"this_property": ["Our DFT code, r²SCAN DFPT permittivity and Born charges with their ground state (6 atoms, 320 k-points, further k-points of its own for the field's response): 35 s on 16 vCPUs (AMD EPYC).", "Our DFT code, RPA@r²SCAN dielectric matrix at one q-point with its ground state (6 atoms, 9 k-points, 998 empty bands, 150 eV screening cutoff): 15 s on 16 vCPUs (AMD EPYC).", "Our DFT code, DD-RSH-CAM single point (6 atoms, 135 k-points): 48 s on 16 vCPUs (AMD EPYC).", "Our DFT code, DD-RSH-CAM's screened stand-in single point with band energies (6 atoms, 135 k-points, bands at 1 k-point): 62 s on 16 vCPUs (AMD EPYC).", "Our DFT code, r²SCAN single point (6 atoms, 72 k-points): 6 s on 4 vCPUs (Intel Xeon 6975P-C).", "Our DFT code, HSE06 single point with band energies (6 atoms, 135 k-points, bands at 1 k-point): 36 s on 16 vCPUs (AMD EPYC).", "Our DFT code, r²SCAN single point with band energies (6 atoms, 243 k-points, bands at 4 k-points): 10 s on 4 vCPUs (AMD EPYC).", "Our DFT code, r²SCAN DFPT Γ-point phonons, permittivity and Born charges with their ground state (6 atoms, 320 k-points, further k-points of its own for the field's response): 2.4 min on 4 vCPUs (Intel Xeon 6975P-C).", "pydefect, finite-size charge corrections, 13 runs: 2 to 3 s each on 4 vCPUs, summing to 30 s.", "Its runs, timed or not, include those on the perfect crystal, and the semilocal search for the defect's structures."]}}